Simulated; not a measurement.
{"material": "amorphous SiO₂/largely crystalline HfO₂ with an oxide layer of 75% Al and 25% Ac", "family": "dipole layers between amorphous silica and largely crystalline hafnia", "design": {"dopant": "Ac", "codopant": "Al", "share": 75}, "added_cations_1e14_per_cm2": {"Ac": 1.81, "Al": 5.44}, "method": "Learned potentials made this structure. NEP89 quenched the two films, and PET-MAD relaxed them, and then, with every mass set to 25 u, melted the middle of the stack at 5000 K, held it at 3200 K for 4.5 ps, cooled it to 1400 K in 9 ps and then to 100 K, and relaxed it. r²SCAN at 500 eV (PAW, Γ point, dipole correction) then relaxed it for up to 12 steps, towards 0.12 eV/Å. Atoms tagged 0 stayed where the potentials put them, and those tagged 2 moved as one body. The undoped stacks' and crystalline oxides' values were calculated beforehand in the DFT code, with the same PAW files. A threshold shift is the vacuum step of a blank, which is the same stack with a layer of HfO₂, less this stack's.", "check_against_measurements": "This method missed its check: for six elements, differences between mean shifts were 0.32 V off, where 0.25 was allowed and predicting no change gives 0.44. That supports a large change's direction, and not its size. The other quantities are unchecked. No measured shift was compared for Ac. Measured with Al alone, in other stacks: +40 mV for each 10¹⁴/cm² (Suarez-Segovia et al., IEEE Electron Device Letters), and +0.12 V for 0.56 nm of its oxide (Zheng et al., IEEE Transactions on Electron Devices, 2022).", "limits": "There is no silicon channel, gate metal or fixed charge, and the layer was put at the interface by hand. The potentials have no explicit long-range electrostatics. PET-MAD's energies favour large dipoles more than r²SCAN's do, so it probably exaggerates differences between layers. The slab's free faces can set its gap. The melt's height is fixed by an assumed volume for each oxide, which the added thickness mostly repeats.", "note": "This is one small glass. Its step scatters from glass to glass by 0.6 to 1.2 V, depending on the layer, so only the mean of many is a prediction. A state's shares are as the DFT code divides it among the atoms, and another division would give other shares.", "zero_of_the_shifts": "The blank only adds HfO₂ to HfO₂, which should shift nothing, yet its vacuum step lies 0.26 ± 0.05 V from that of the stack with no layer, for an unknown cause. So the zero of these shifts is unsure by about that much, and those from the blank were mostly more negative than the measured ones. This layer's mean shift is negative from the blank and positive from the stack with no layer, so the calculation doesn't show which way it moves a threshold.", "threshold_shift_of_all_cells_V": {"mean": -0.082, "standard_error": 0.082, "cells": 128, "mean_from_the_stack_with_no_layer": 0.183}, "r2SCAN": {"vacuum_step_hafnia_less_silica_eV": -1.98, "slab_gap_eV": 3.783, "highest_filled_state_shares": {"O": 0.94, "Si": 0.03, "Hf": 0.0, "Ac": 0.03, "Al": 0.01}, "lowest_empty_state_shares": {"O": 0.39, "Si": 0.0, "Hf": 0.61, "Ac": 0.0, "Al": 0.0}, "threshold_shift_V": 0.362, "largest_force_left_eV_per_angstrom": 0.084, "dopants": {"Ac": {"effective_coordination_number": 4.87, "oxygen_bond_angstrom": 2.495, "share_of_its_oxygens_on_Si": 0.75, "share_of_its_oxygens_on_Hf": 0.33}, "Al": {"effective_coordination_number": 3.83, "oxygen_bond_angstrom": 1.762, "share_of_its_oxygens_on_Si": 0.73, "share_of_its_oxygens_on_Hf": 0.27}}, "Si_O_Si_bridges": 37, "oxygens_on_one_Si": 22, "O_O_bonds": 0}, "structure_from_the_learned_potentials": {"cell_angstrom": [10.5, 10.5, 29.0], "elements": "O O O O O O Si Si O Si Si O Si Si O O O Si O O O O O Si O Si O O O O O O Si O O Si Si Si O Si O O O O Si O O O Si O O Si Si Si O Si O O O Si O Si O O O Si O O O Si O O O Hf O Hf O O Hf O O O O O Hf Hf O O O O O O Hf O Hf O O O O Hf O O O O O O Hf Hf Hf Hf O O Hf O O O Hf Hf O O O Hf O O O Hf Hf Hf O Hf O O O Hf Hf O O Hf O O O O O Hf O O Ac O O O Ac O O Al O O Al O Al Al Al Al O O", "tags": "01001011010111000000111110000110010111011001010100001110001000111111111121122112221212221211211211112221111212112222212221212222212112111211211111111111111111111111", "positions_angstrom": [[6.141, 8.973, 7.465], [9.956, 5.711, 10.997], [9.391, 1.949, 9.225], [10.166, 5.298, 6.419], [0.942, 7.638, 9.951], [6.963, 2.756, 8.578], [8.351, 3.217, 9.358], [2.696, 4.317, 15.125], [1.742, 6.793, 5.647], [4.736, 8.773, 10.551], [8.683, 5.002, 7.025], [8.307, 0.484, 11.251], [9.468, 4.409, 11.823], [5.083, 1.184, 16.598], [5.403, 3.307, 6.62], [3.148, 7.397, 7.824], [1.824, 9.548, 8.148], [3.17, 6.574, 6.419], [3.683, 3.306, 8.598], [4.172, 9.455, 9.214], [6.096, 9.464, 11.147], [9.044, 4.766, 13.381], [3.994, 10.133, 13.96], [2.874, 3.893, 9.904], [4.967, 7.238, 10.223], [0.199, 6.823, 6.169], [8.494, 9.266, 6.741], [4.538, 7.1, 5.691], [6.724, 8.22, 5.17], [2.38, 2.618, 10.793], [1.437, 1.425, 13.154], [7.877, 6.436, 6.804], [0.592, 8.653, 8.735], [1.633, 4.942, 9.626], [10.077, 9.801, 9.218], [9.046, 0.43, 9.749], [3.191, 8.93, 13.216], [6.836, 0.22, 11.833], [7.638, 0.006, 8.979], [9.256, 8.11, 16.139], [3.762, 0.201, 16.76], [3.407, 5.007, 6.671], [8.854, 4.558, 8.599], [1.822, 6.248, 11.906], [5.357, 8.448, 6.108], [6.325, 5.383, 11.358], [4.016, 9.436, 6.45], [0.368, 0.776, 11.107], [8.147, 7.855, 5.959], [7.968, 3.675, 6.34], [6.979, 1.038, 6.632], [7.304, 10.127, 7.453], [1.135, 2.116, 11.692], [5.264, 5.652, 10.184], [0.012, 9.133, 16.367], [4.506, 4.257, 7.586], [0.11, 7.644, 7.571], [5.345, 5.358, 8.5], [8.097, 9.048, 15.454], [3.329, 9.028, 7.899], [9.567, 7.525, 5.191], [6.842, 2.643, 6.968], [8.321, 3.604, 10.96], [5.761, 1.4, 12.167], [5.16, 10.032, 18.841], [8.392, 10.357, 14.515], [3.98, 4.762, 10.703], [1.401, 5.283, 14.589], [9.605, 10.054, 13.533], [0.978, 6.134, 10.566], [3.581, 8.956, 11.658], [0.222, 3.406, 11.958], [10.368, 3.593, 23.828], [3.323, 9.255, 18.467], [3.438, 7.822, 19.997], [10.366, 10.284, 22.303], [5.117, 9.165, 22.016], [6.844, 5.316, 20.14], [5.105, 6.662, 19.665], [5.116, 6.443, 21.816], [5.117, 3.914, 22.006], [6.865, 3.594, 23.826], [5.236, 5.175, 18.106], [8.616, 9.169, 22.01], [5.107, 1.332, 19.751], [6.867, 5.032, 22.297], [10.369, 6.4, 23.768], [10.364, 1.15, 23.78], [6.814, 2.538, 19.657], [1.616, 9.164, 22.011], [10.337, 5.289, 20.132], [3.394, 5.269, 20.034], [1.616, 7.691, 23.4], [3.21, 0.066, 20.151], [3.236, 4.007, 18.385], [8.618, 3.919, 22.014], [10.265, 7.788, 19.865], [2.381, 2.831, 15.477], [1.621, 9.289, 13.376], [7.045, 9.501, 18.284], [5.124, 1.193, 21.819], [8.617, 6.446, 21.814], [3.364, 8.84, 23.83], [7.07, 0.06, 20.143], [4.604, 7.632, 17.688], [1.558, 0.08, 18.159], [6.947, 3.977, 18.222], [1.617, 2.445, 23.405], [8.559, 6.607, 19.668], [5.116, 7.693, 23.403], [10.367, 2.624, 19.939], [6.828, 7.805, 19.512], [10.369, 5.03, 22.297], [3.367, 6.397, 23.772], [1.621, 6.441, 21.814], [10.365, 8.841, 23.827], [3.367, 10.278, 22.302], [10.479, 9.263, 18.477], [6.866, 6.4, 23.771], [6.867, 8.842, 23.829], [8.618, 1.198, 21.819], [1.619, 1.447, 19.717], [1.619, 3.912, 22.01], [7.001, 10.414, 13.55], [3.368, 3.591, 23.827], [3.368, 5.03, 22.297], [8.616, 7.696, 23.399], [5.118, 2.446, 23.401], [3.369, 1.149, 23.771], [8.678, 1.41, 19.715], [1.613, 1.191, 21.822], [8.691, 7.964, 17.73], [4.917, 2.379, 17.766], [6.867, 10.284, 22.304], [10.392, 4.018, 18.43], [10.426, 0.074, 20.169], [3.428, 7.491, 13.898], [8.617, 2.446, 23.405], [7.122, 3.619, 16.236], [1.601, 2.781, 18.101], [6.871, 1.151, 23.779], [3.442, 2.578, 19.861], [8.789, 10.491, 18.265], [1.611, 6.681, 19.708], [3.63, 4.677, 13.816], [5.859, 6.154, 15.285], [1.697, 0.638, 15.552], [1.669, 8.043, 18.205], [1.555, 5.26, 18.253], [9.978, 3.868, 16.063], [6.209, 4.678, 13.658], [5.172, 1.825, 15.095], [8.728, 1.252, 15.259], [4.805, 6.23, 16.609], [9.54, 6.714, 15.441], [8.598, 5.188, 18.234], [10.086, 5.168, 14.861], [8.771, 2.621, 17.98], [2.59, 6.078, 13.369], [8.623, 2.713, 16.187], [0.516, 10.405, 12.642], [5.287, 0.757, 13.752], [6.443, 0.347, 16.856], [3.433, 5.041, 16.407]]}, "structure_after_r2SCAN": {"cell_angstrom": [10.5, 10.5, 29.0], "elements": "O O O O O O Si Si O Si Si O Si Si O O O Si O O O O O Si O Si O O O O O O Si O O Si Si Si O Si O O O O Si O O O Si O O Si Si Si O Si O O O Si O Si O O O Si O O O Si O O O Hf O Hf O O Hf O O O O O Hf Hf O O O O O O Hf O Hf O O O O Hf O O O O O O Hf Hf Hf Hf O O Hf O O O Hf Hf O O O Hf O O O Hf Hf Hf O Hf O O O Hf Hf O O Hf O O O O O Hf O O Ac O O O Ac O O Al O O Al O Al Al Al Al O O", "tags": "01001011010111000000111110000110010111011001010100001110001000111111111121122112221212221211211211112221111212112222212221212222212112111211211111111111111111111111", "positions_angstrom": [[6.141, 8.973, 7.465], [9.98, 5.675, 10.977], [9.391, 1.949, 9.225], [10.166, 5.298, 6.419], [0.937, 7.636, 9.949], [6.963, 2.756, 8.578], [8.351, 3.213, 9.351], [2.826, 4.22, 14.978], [1.742, 6.793, 5.647], [4.769, 8.73, 10.512], [8.683, 5.002, 7.025], [8.322, 0.484, 11.236], [9.515, 4.356, 11.783], [5.225, 1.133, 16.458], [5.403, 3.307, 6.62], [3.148, 7.397, 7.824], [1.824, 9.548, 8.148], [3.17, 6.574, 6.419], [3.683, 3.306, 8.598], [4.172, 9.455, 9.214], [6.158, 9.373, 11.083], [9.121, 4.684, 13.346], [3.997, 10.065, 13.927], [2.881, 3.888, 9.896], [4.972, 7.196, 10.21], [0.199, 6.823, 6.169], [8.494, 9.266, 6.741], [4.538, 7.1, 5.691], [6.724, 8.22, 5.17], [2.394, 2.586, 10.743], [1.47, 1.324, 13.056], [7.877, 6.436, 6.804], [0.592, 8.653, 8.735], [1.644, 4.937, 9.596], [10.077, 9.801, 9.218], [9.062, 0.434, 9.745], [3.217, 8.85, 13.164], [6.854, 0.148, 11.763], [7.638, 0.006, 8.979], [9.408, 8.051, 15.988], [3.94, 0.121, 16.655], [3.407, 5.007, 6.671], [8.854, 4.558, 8.599], [1.844, 6.241, 11.872], [5.357, 8.448, 6.108], [6.387, 5.307, 11.261], [4.016, 9.436, 6.45], [0.36, 0.736, 11.029], [8.147, 7.855, 5.959], [7.968, 3.675, 6.34], [6.979, 1.038, 6.632], [7.304, 10.127, 7.453], [1.154, 2.054, 11.625], [5.279, 5.616, 10.166], [0.162, 9.066, 16.211], [4.506, 4.257, 7.586], [0.11, 7.644, 7.571], [5.345, 5.358, 8.5], [8.195, 9.001, 15.398], [3.329, 9.028, 7.899], [9.567, 7.525, 5.191], [6.842, 2.643, 6.968], [8.342, 3.562, 10.96], [5.752, 1.3, 12.081], [5.349, 9.901, 18.705], [8.453, 10.277, 14.387], [3.981, 4.753, 10.704], [1.522, 5.192, 14.499], [9.631, 9.902, 13.392], [0.993, 6.124, 10.543], [3.628, 8.922, 11.623], [0.261, 3.348, 11.913], [10.551, 3.515, 23.639], [3.506, 9.173, 18.28], [3.615, 7.736, 19.832], [10.549, 10.205, 22.114], [5.3, 9.087, 21.826], [7.022, 5.231, 19.96], [5.277, 6.587, 19.47], [5.299, 6.365, 21.627], [5.3, 3.835, 21.817], [7.048, 3.516, 23.636], [5.407, 5.096, 17.929], [8.799, 9.09, 21.821], [5.284, 1.233, 19.564], [7.049, 4.954, 22.107], [10.552, 6.321, 23.579], [10.547, 1.072, 23.59], [6.981, 2.448, 19.481], [1.799, 9.085, 21.822], [10.516, 5.201, 19.948], [3.57, 5.179, 19.854], [1.799, 7.613, 23.21], [3.39, -0.02, 19.97], [3.407, 3.91, 18.204], [8.8, 3.84, 21.825], [10.445, 7.697, 19.708], [2.533, 2.738, 15.341], [1.646, 9.2, 13.288], [7.22, 9.413, 18.078], [5.307, 1.114, 21.63], [8.8, 6.368, 21.624], [3.546, 8.761, 23.641], [7.253, -0.03, 19.957], [4.743, 7.529, 17.515], [1.721, -0.012, 17.996], [7.106, 3.9, 18.055], [1.8, 2.366, 23.215], [8.734, 6.523, 19.477], [5.299, 7.614, 23.213], [10.531, 2.532, 19.756], [7.0, 7.71, 19.308], [10.552, 4.952, 22.107], [3.55, 6.319, 23.583], [1.804, 6.362, 21.625], [10.548, 8.762, 23.638], [3.549, 10.199, 22.112], [10.654, 9.168, 18.326], [7.049, 6.322, 23.582], [7.05, 8.763, 23.639], [8.801, 1.12, 21.63], [1.793, 1.365, 19.532], [1.801, 3.833, 21.821], [7.027, 10.329, 13.478], [3.551, 3.513, 23.638], [3.55, 4.951, 22.108], [8.799, 7.618, 23.209], [5.301, 2.368, 23.212], [3.552, 1.071, 23.582], [8.842, 1.325, 19.526], [1.796, 1.113, 21.632], [8.89, 7.864, 17.586], [5.067, 2.328, 17.612], [7.05, 10.206, 22.114], [10.566, 3.926, 18.244], [10.602, -0.015, 19.998], [3.48, 7.427, 13.86], [8.8, 2.367, 23.216], [7.271, 3.545, 16.078], [1.771, 2.693, 17.938], [7.054, 1.073, 23.59], [3.618, 2.482, 19.691], [8.969, 10.403, 18.087], [1.794, 6.591, 19.518], [3.732, 4.599, 13.662], [6.009, 6.079, 15.119], [1.811, 0.529, 15.422], [1.844, 7.959, 18.04], [1.722, 5.176, 18.068], [10.125, 3.794, 15.946], [6.34, 4.498, 13.542], [5.284, 1.767, 14.962], [8.83, 1.193, 15.073], [4.952, 6.136, 16.424], [9.699, 6.67, 15.28], [8.768, 5.102, 18.06], [10.215, 5.102, 14.752], [8.926, 2.529, 17.806], [2.694, 6.009, 13.276], [8.76, 2.64, 16.021], [0.551, 10.311, 12.534], [5.305, 0.656, 13.659], [6.604, 0.334, 16.743], [3.597, 4.929, 16.251]]}, "run_times": ["melt and quench of 2 cells with the learned potential PET-MAD, 64 runs (164 atoms): 2,962 to 7,570 s each on 4 vCPUs (AMD EPYC).", "r²SCAN relaxation, 128 runs (164 atoms): 256 to 1,338 s each on 16 vCPUs (AMD EPYC, Intel Xeon).", "HSE06 single point, 4 runs (164 atoms): 573 to 1,251 s each on 16 vCPUs (AMD EPYC, Intel Xeon)."]}